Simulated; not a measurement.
{"formula": "Ti3NbIn2", "space_group": "P-3m1", "property": "magnetic moments under pressure", "method": {"name": "r²SCAN, from cells of slightly less and more volume with the shape and atoms relaxed, at 0 K", "program": "dft", "known_error": "In our tests of r²SCAN on three strongly magnetic metals, the net moment's fall with pressure was within 12% of the measured one in two of them, but three times too small in YFe₂, and in 29 crystals whose d ln m/d ln V was 1 or more, another meta-GGA found no magnetic order in half, and typically differed by a factor of two in the rest."}, "caution": "The crystal's structure or ground state is in some doubt; see the notes after the results.", "values": {"log_moment_slope_with_log_volume": null, "hydrostatic_bulk_modulus_GPa": 119}, "structure": {"cell": {"a": 4.682, "c": 5.794}, "sites": [["Ti", "1a", 0, 0, 0], ["Ti", "2d", "1/3", "2/3", 0.3267], ["Nb", "1b", 0, 0, 0.5], ["In", "2d", "1/3", "2/3", 0.8075]], "relaxed_in": "r²SCAN", "starting_structure": "a guess, made by putting other elements into another crystal's structure, and relaxing or resizing it with learned potentials"}, "ground_state": {"method": "r²SCAN", "program": "dft", "energy_above_hull_meV_per_atom": 0, "magnetic_order": "antiferromagnetic", "kind_of_order_is_decided_in_this_method": false}, "notes_on_the_results": {"notes": ["With 2% less and more volume (steps of 0.02 in ln V), and the shape and atoms relaxed, in the same magnetic order, the pressure changes by +2.50 and −2.26 GPa, which is a bulk modulus of 119 GPa. Each 1% of volume changes a by 0.31% and c by 0.37%.", "The moments are lost when squeezed, so no slope is given. From the squeezed cell to the stretched one, the integral of the spin density's size is 0.000, 0.103 and 0.162 μB per atom.", "The remaining notes are on the crystal's structure and ground state.", "The magnetic order is undecided, since the lowest states are too close to rank with confidence. Only some starts reach its moments, and DFT often gives such a metal moments that the real one lacks, so this one's may not be real."]}, "run_times": {"this_property": ["r²SCAN relaxation in a fixed cell, 6 runs (6 atoms, 972 k-points, spin-polarised): from 24 s (2 steps) to 1.7 min (4 steps) on 16 vCPUs (Intel Xeon), summing to 5.4 min."]}}